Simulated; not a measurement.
{"formula": "Ca2GaAl2", "space_group": "C2/m", "property": "orbital make-up of the electronic states", "method": {"name": "r²SCAN, with Löwdin's projections of the states", "program": "our DFT code", "known_error": "In our tests on 61 crystals, our DFT code and VASP agreed within 0.05 eV on a centre and 1 point on a share nine times in ten, but another choice of orbitals often changes a share by 10 to 60% of itself, and typically moves a centre by 0.1 eV, or by 0.3 for an early metal's d and 0.7 for a metal's p."}, "notes": ["Our DFT code projects the states on free atoms' orbitals, made orthogonal by Löwdin's method, and our own script averages over energy, so counts and shares are approximate.", "A shell's centre is the mean energy of the middle 80% of its filled states, over all its element's atoms, and its marks are the means around their 10% and 90% points. Its count includes its share of the bonds, so a formally empty shell has one too.", "Energies are from the Fermi level, and states are counted down to −17 eV. A shell may have gaps between its marks, so its centre is a mean and needn't be a level. Weight in a distant band can pull a mark far out, and the centre too.", "Densities of states are of both spins, and are converged to about 5%, except beside narrow peaks and in dips. Those at the Fermi level are averaged over about 0.1 eV, so beside a steep edge they take in its tail.", "The rest of the states lies in shells that aren't named, such as most elements' outer s, or in no orbital, as between the atoms. Most metals' empty p shells aren't projected on, so their neighbours' counts and shares take in part of that weight.", "The empty d shell of Ca is projected on for the shares, and not for the counts.", "The d shell of Ca is wide enough to take in part of the neighbours' states, so its weight at the Fermi level can be too high."], "values": {"filled_shells": {"Ga 4s": {"electrons_per_atom": 1.2, "centre_eV": -6.66, "lower_mark_eV": -8.6, "upper_mark_eV": -2.8}, "Ga 4p": {"electrons_per_atom": 2.8, "centre_eV": -2.57, "lower_mark_eV": -5.8, "upper_mark_eV": -0.6}, "Al 3p": {"electrons_per_atom": 2.6, "centre_eV": -2.04, "lower_mark_eV": -6.0, "upper_mark_eV": -0.3}}, "states_at_the_fermi_level_per_eV_per_atom": 0.36, "mean_states_per_eV_per_atom_in_ranges_from_the_fermi_level": {"−1.5 to 0 eV": 0.53, "−0.3 to 0 eV": 0.49, "0 to 0.3 eV": 0.33, "0 to 1.5 eV": 0.49}, "shares_at_the_fermi_level_percent": {"Al 3p": 45, "Ca 3d": 34, "Ga 4p": 12, "Ga 4s": 1, "the rest": 8}, "states_at_the_fermi_level_per_eV_per_atom_of_its_element": {"Ca 3d": 0.31, "Ga 4s": 0.019, "Ga 4p": 0.22, "Al 3p": 0.41}}, "structure": {"cell": {"a": 10.948, "b": 4.458, "c": 11.125, "beta": 117.29}, "sites": [["Ca", "4i", 0.0071, 0, 0.3302], ["Ca", "4i", 0.1912, 0, 0.1104], ["Ga", "4i", 0.282, 0, 0.6583], ["Al", "4i", 0.3529, 0, 0.4483], ["Al", "4i", 0.4853, 0, 0.1134]], "relaxed_in": "r²SCAN", "starting_structure": "a calculated one from the Alexandria database"}, "ground_state": {"method": "r²SCAN", "program": "our DFT code", "energy_above_hull_meV_per_atom": 47, "magnetic_order": "none"}, "notes_on_the_results": {"notes": ["Within 1.5 eV of the Fermi level the density of states, per eV and atom and averaged over about 0.1 eV, is highest (0.64) at +1.30 eV. Within 1.5 eV of the Fermi level it is lowest (0.23) at +0.35 eV."]}, "run_times": {"this_property": ["Our DFT code, r²SCAN single point with density of states, 2 runs (10 atoms, 9×9×9 k-mesh, 16×16×16 k-mesh for the density of states): 70 to 96 s each on 16 vCPUs (AMD EPYC).", "Of these, the runs added for the analysis of the shells (methods run: r²SCAN) used 19 vCPU-minutes.", "Of these, the runs added for the analysis of the Fermi level (methods run: r²SCAN) used 26 vCPU-minutes.", "A calculation may also rest on runs that weren't added for it."]}}